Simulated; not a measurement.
{"formula": "YbAgBi", "space_group": "P6_3mc", "property": "Bader charges", "method": {"name": "r²SCAN+rVV10, with Bader's analysis of the density", "program": "our DFT code", "known_error": "In our tests on over 100 crystals, our DFT code's and VASP's mean charges of an element differed by 0.01 e in the median, and by about 0.3 e at most, in perchlorates, where our DFT code's match a calculation with all the electrons."}, "notes": ["A Bader charge is not an oxidation state: in a salt it's usually smaller, and in an alloy it also counts how the atoms share the space.", "Our own script averages the atoms' charges, and gives any maximum of the density on a bond between two like atoms of a non-metal or metalloid to those atoms.", "Electrons between the atoms, as in an electride, count as an atom's unless the density has a maximum there.", "The values leave out spin–orbit coupling.", "The remaining notes are on the crystal's structure and ground state.", "r²SCAN binds trivalent Yb too weakly, by about 0.6 eV for each Yb atom beyond its usual error, and divalent YbCl₂ by 0.4, in our tests against measurement."], "caution": "The crystal's structure or ground state is in some doubt; see the notes after the results.", "structure": {"cell": {"a": 4.817, "c": 7.593}, "sites": [["Yb", "2a", 0, 0, 0], ["Ag", "2b", "1/3", "2/3", 0.1827], ["Bi", "2b", "1/3", "2/3", 0.7793]], "relaxed_in": "r²SCAN+rVV10", "starting_structure": "a calculated one from the Materials Project"}, "values": {"mean_charges_e": {"Yb": 1.34, "Ag": -0.47, "Bi": -0.87}, "mean_basin_volumes_Å3": {"Yb": 18.2, "Ag": 23.7, "Bi": 34.4}}, "ground_state": {"method": "r²SCAN+rVV10", "program": "our DFT code", "energy_above_hull_meV_per_atom": 16, "magnetic_order": "none"}, "notes_on_the_results": {"notes": ["The remaining notes are on the crystal's structure and ground state.", "Learned potentials relaxed some other structures of this formula and put them higher, and DFT didn't calculate them, so one may still be lower.", "r²SCAN puts ytterbium's filled 4f states too high, which often closes a gap. In that functional the crystal's electrons nearly fill whole bands, so the real one may well be a semiconductor.", "Spin–orbit coupling takes the ground state's density of states at the Fermi level from 0.18 to 1.06 per eV per atom. So large a change may come from a sharp peak, and is then unreliable."]}, "run_times": {"this_property": ["Our DFT code, r²SCAN+rVV10 single point with Bader charges (6 atoms, 700 k-points): 41 s on 4 vCPUs (AMD EPYC)."]}}